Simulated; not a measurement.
{"formula": "PbBi2TeO8", "space_group": "Cmmm", "property": "Bader charges", "method": {"name": "r²SCAN, with Bader's analysis of the density", "program": "our DFT code", "known_error": "In our tests on over 100 crystals, our DFT code's and VASP's mean charges of an element differed by 0.01 e in the median, and by about 0.3 e at most, in perchlorates, where our DFT code's match a calculation with all the electrons."}, "notes": ["Sites are numbered by element in the order of the structure's list, and are given only where an element's atoms differ by 0.05 e or more.", "A Bader charge is not an oxidation state: in a salt it's usually smaller, and in an alloy it also counts how the atoms share the space.", "Our own script averages the atoms' charges, and gives any maximum of the density on a bond between two like atoms of a non-metal or metalloid to those atoms.", "The values leave out spin–orbit coupling."], "structure": {"cell": {"a": 7.1, "b": 7.308, "c": 6.848}, "sites": [["Pb", "2a", 0, 0, 0], ["Bi", "4l", 0, 0.5, 0.2564], ["Te", "2d", 0, 0, 0.5], ["O", "4g", 0.2894, 0, 0], ["O", "4h", 0.2706, 0, 0.5], ["O", "8n", 0, 0.1775, 0.2848]], "relaxed_in": "r²SCAN", "starting_structure": "a calculated one from the Alexandria database"}, "values": {"mean_charges_e": {"Pb": 2.1, "Bi": 2.07, "Te": 3.38, "O": -1.2}, "charges_of_unlike_sites_e": {"O1": -1.15, "O2": -1.24, "O3": -1.21}, "mean_basin_volumes_Å3": {"Pb": 15.8, "Bi": 17.3, "Te": 9.0, "O": 14.8}}, "ground_state": {"method": "r²SCAN", "program": "our DFT code", "energy_above_hull_meV_per_atom": 94, "magnetic_order": "none"}, "notes_on_the_results": {"notes": ["The remaining notes are on the crystal's structure and ground state.", "At its size, the gap in r²SCAN is typically 20 to 40% too narrow, by our tests, and can be under half the real one."]}, "run_times": {"this_property": ["Our DFT code, r²SCAN single point with Bader charges (12 atoms, 216 k-points): 18 s on 4 vCPUs (Intel Xeon)."]}}